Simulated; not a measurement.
{"formula": "MgTi2O5", "space_group": "Cmcm", "property": "point defect", "of": {"defect": "Ti on Mg's site"}, "method": {"name": "HSE06 supercell at one k-point, with the atoms held where r²SCAN left them after a search in PBEsol, and corrected for its size", "program": "VASP 6.6.1, with our DFT code for the band gap and the permittivities, and pydefect 0.10.1 for the correction", "known_error": "This sort of defect wasn't checked systematically, but donors' levels deeper than 0.1 eV were 0.3 eV from measured ones on average, and anion vacancies' 0.5 eV."}, "notes": ["Charges from +2 to 0 were calculated, in a supercell of 80 atoms whose images lie 9.7 Å apart. There, at one mean-value k-point, away from Γ, VASP relaxed eight defect structures with PBEsol, and then, with r²SCAN, the best at each charge that the defect held. A relaxation stops, often at its first step in the second functional, once it is predicted to gain under 4 meV more in the first or 8 meV in the second, and that gain is counted. One that runs out of steps may have up to 50 meV left. The size correction (after Kumagai and Oba) uses a static permittivity of 19 to 27 by axis.", "Where Ti has a partly filled d or f shell, its levels are less sure, since its structures and spins are r²SCAN's, and a hybrid too can misplace such a shell.", "Only the nearest neighbours are listed, so longer bonds may be left out.", "In such a compound of Ti, HSE06's gap may be too wide as well as too narrow, and the levels' depths err with it.", "The remaining notes are on the crystal's structure and ground state.", "In a wide-gap oxide of Ti, V, Nb, Ta, Mo or W, the gap in r²SCAN is typically 0 to 15% below the measured edge of absorption, by our tests."], "caution": "Some of these results are doubtful; see the notes after them.", "values": {"host_band_gap_eV": 4.48, "stable_charges": [2, 1, 0], "further_charges_may_be_stable": true, "transition_levels": [{"charges": "+2/+1", "above_valence_band_eV": 3.69, "below_conduction_band_eV": 0.79}, {"charges": "+1/0", "above_valence_band_eV": null, "below_conduction_band_eV": null}]}, "structure": {"cell": {"a": 3.729, "b": 9.725, "c": 10.015}, "sites": [["Mg", "4c", 0, 0.196, 0.25], ["Ti", "8f", 0, 0.1328, 0.5672], ["O", "4c", 0, 0.7832, 0.25], ["O", "8f", 0, 0.0465, 0.113], ["O", "8f", 0, 0.3137, 0.0623]], "relaxed_in": "r²SCAN", "starting_structure": "a calculated one from the Materials Project"}, "ground_state": {"method": "r²SCAN", "program": "our DFT code", "energy_above_hull_meV_per_atom": 0, "magnetic_order": "none"}, "notes_on_the_results": {"notes": ["VASP then ran HSE06 on two of the defect's structures and on the perfect cell, with the atoms held. Those are the states that were stable in r²SCAN or might become so, and the hybrid hasn't tested any other charge. The valence-band top is the perfect cell's highest level, moved by r²SCAN's step from its k-point to the true top, and the gap of 4.5 eV is HSE06's by our DFT code.", "As the Fermi level rises through the gap, the defect's charge goes from +2 to +1, then 0. (+2/+1) lies 3.69 eV above the valence-band top and 0.79 eV below the conduction-band bottom. (+1/0) isn't settled: at a charge of 0, a further electron may well be held like the one before it, but this method can't show by how much. It isn't known whether the defect can turn negative.", "Counting from the valence-band top, the study from r²SCAN's energies, in the same gap, has (+2/+1) at 3.73 eV; (+1/0) not settled. That study's energy at a charge of +1 isn't plain r²SCAN's, whose self-interaction tends to spread a carrier. The trapped electron's energy is taken from its orbital, as calculated in the same structure without that carrier.", "At a charge of +2, it has 6 O at 1.91 to 2.10 Å, where Mg had 6 O at 2.00 to 2.20 Å. At a charge of +1, with one unpaired electron and 86% of the atoms' spin on one Ti, it has 6 O at 1.97 to 2.14 Å, where Mg had 6 O at 2.00 to 2.20 Å.", "With self-interaction taken out, the study in r²SCAN traps an electron 0.75 eV from the conduction-band bottom, at a charge of +1. Methods can differ by half an eV or more on such a carrier, even on one structure."]}, "run_times": {"this_property": ["Our DFT code, r²SCAN single point (16 atoms, 48 k-points): 5 s on 4 vCPUs (AMD EPYC).", "Our DFT code, HSE06 single point with band energies (16 atoms, 30 k-points, bands at 3 k-points): 40 s on 16 vCPUs (AMD EPYC).", "Our DFT code, r²SCAN single point with band energies (16 atoms, 108 k-points, bands at 4 k-points): 7 s on 4 vCPUs (AMD EPYC).", "Our DFT code, r²SCAN DFPT Γ-point phonons, permittivity and Born charges with their ground state (16 atoms, 48 k-points, further k-points of its own for the field's response): 28 s on 16 vCPUs (AMD EPYC).", "pydefect, finite-size charge corrections, 14 runs: 2 to 7 s each on 4 vCPUs, summing to 48 s.", "Its runs, timed or not, include those on the perfect crystal, and the semilocal search for the defect's structures."]}}